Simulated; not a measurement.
{"formula": "ThCl4", "space_group": "I4_1/amd", "property": "effective masses", "method": {"name": "r²SCAN+rVV10 without spin–orbit coupling or phonons, as the bare bands' conductivity masses, averaged over each edge's carriers at 300 K", "program": "The DFT code and BoltzTraP2 26.3.1"}, "notes": ["A carrier's mass is the harmonic mean over directions.", "The distance to the next band is the least at one k-point, among the states within 0.1 eV of the edge.", "In reality an actinide's 5f bands are much changed by spin–orbit coupling and by correlation, which are left out, so the figures for any edge that is made of them are only a rough guide.", "Coordinates of k are in the reciprocal axes of the conventional cell.", "The remaining notes are on the crystal's structure and ground state.", "A real form can lie above another if it is made at high pressure or temperature. DFT can also misrank two forms, as r²SCAN puts rutile above anatase, and hcp Co above bcc.", "The gap of a halide in r²SCAN+rVV10 is typically 25 to 35% too narrow, by our tests.", "With spin–orbit coupling a gap in r²SCAN+rVV10 is usually too narrow, so it needn't be nearer the real one than the gap without."], "caution": "Some of these results are doubtful; see the notes after them.", "structure": {"origin_choice": 2, "cell": {"a": 8.508, "c": 7.46}, "sites": [["Th", "4a", 0, 0.75, 0.125], ["Cl", "16h", 0, 0.0629, 0.2024]], "relaxed_in": "r²SCAN+rVV10", "starting_structure": "a measured one from the Crystallography Open Database"}, "values": {"electron_mass_mₑ": 17, "electron_masses_by_direction_mₑ": {"in the ab plane": 14, "along c": 30}, "electron_density_of_states_mass_mₑ": 26, "effective_density_of_conduction_states_at_300_K_per_cm3": 3.3e+21, "conduction_bottom_at": "zone-boundary point k = (1, 0, 0)", "distance_to_the_next_conduction_band_eV": 0.0, "hole_mass_mₑ": 1.1, "hole_masses_by_direction_mₑ": {"in the ab plane": 2.5, "along c": 0.54}, "hole_density_of_states_mass_mₑ": 1.4, "effective_density_of_valence_states_at_300_K_per_cm3": 4.1e+19, "valence_top_at": "Γ", "distance_to_the_next_valence_band_eV": 0.31}, "ground_state": {"method": "r²SCAN+rVV10", "program": "dft", "energy_above_hull_meV_per_atom": 14, "magnetic_order": "none"}, "notes_on_the_results": {"notes": ["The conduction band comes within 0.02 eV of its bottom at Γ too.", "Two bands meet at the conduction bottom.", "HSE06 puts the conduction bottom near k = (0.33, 0.33, 0), so the electrons' masses may differ from these.", "The remaining notes are on the crystal's structure and ground state.", "The crystal lies 14 meV per atom above another structure of this formula, one from the Materials Project in space group I4_1/a."], "on_the_method": {"known_error": "We have no test on bands as narrow as its electrons', whose masses depend strongly on the functional, and whose real carriers often hop as small polarons."}}, "run_times": {"this_property": ["r²SCAN+rVV10 single point with band energies, 2 runs (10 atoms, 32 k-points): 6 s (bands at 1 k-point) and 8 s (bands at 27 k-points) on 4 vCPUs (AMD EPYC).", "r²SCAN+rVV10 single point with band energies, 4 runs (10 atoms, 32 k-points): from 9 s (bands at 99 k-points) to 14 s (bands at 320 k-points) on 16 vCPUs (AMD EPYC), summing to 49 s.", "BoltzTraP2, band interpolation and Boltzmann transport (10 atoms, 16 bands, 243 irreducible k-points): 7 s on 4 vCPUs (Intel Xeon).", "Together these used 14 vCPU-minutes."]}}